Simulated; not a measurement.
{"formula": "KPuSn2F8", "space_group": "P-1", "property": "refractive index and optical absorption", "method": {"name": "r²SCAN by independent particles, moved to HSE06's gap, without excitons, local fields, phonons or spin–orbit coupling", "program": "dft", "known_error": "We have no test on magnets, and in our tests on 54 other crystals with direct gaps over 1.2 eV, it missed the refractive index measured below the gap by 3% on average."}, "notes": ["Spin–orbit coupling, which is left out, splits a partly filled f shell, and may change the gap and this spectrum markedly.", "The onsets share the error of HSE06's gap. We have no test on such magnets, and in our tests on four magnetic dioxides of actinides HSE06 missed the measured gap by 0.3 eV on average.", "Coordinates of k are in the reciprocal axes of the conventional cell.", "The remaining notes are on the crystal's structure and ground state.", "A partly filled 5f shell has several states in r²SCAN, and a calculation can end in one that is up to 0.1 eV per atom above the lowest, with another gap and another ranking of the magnetic orders.", "r²SCAN puts the filled 5f levels of plutonium too high and the empty ones too low, so the real gap may be much wider than r²SCAN's, as it was by 1.5 to 2 eV in our tests of three dioxides.", "With spin–orbit coupling a gap in r²SCAN is usually too narrow, so it needn't be nearer the real one than the gap without.", "r²SCAN can choose the wrong magnetic order, or give one to a crystal that really has none."], "caution": "Some of these results are doubtful; see the notes after them.", "structure": {"cell": {"a": 4.252, "b": 6.186, "c": 8.233, "alpha": 85.93, "beta": 89.59, "gamma": 90.14}, "sites": [["K", "1a", 0, 0, 0], ["Pu", "1b", 0, 0, 0.5], ["Sn", "2i", 0.4958, 0.4625, 0.2464], ["F", "2i", 0.0049, 0.3017, 0.2765], ["F", "2i", 0.0051, 0.7982, 0.2887], ["F", "2i", 0.4971, 0.7329, 0.9452], ["F", "2i", 0.4984, 0.8178, 0.5718]], "relaxed_in": "r²SCAN", "starting_structure": "a calculated one from the Alexandria database"}, "values": {"refractive_index_at_long_wavelengths": 1.59, "electronic_permittivity": 2.54, "refractive_index_at_589_nm": 1.61, "refractive_index_at_589_nm_by_polarisation": {"nearly perpendicular to the ac plane": 1.59, "at 3° from a": 1.61, "at 5° from c": 1.64}, "birefringence_at_long_wavelengths": 0.047, "birefringence_at_589_nm": 0.053, "abbe_number": 47, "onset_of_direct_absorption_at_1_per_μm_eV": 5.99, "onset_above_band_gap_eV": 2.35, "onset_of_direct_absorption_at_10_per_μm_eV": 6.76, "direct_absorption_at_589_nm_per_μm": 0, "efficiency_of_an_ideal_solar_cell_0.5_μm_thick_by_direct_absorption_percent": 0.0}, "ground_state": {"method": "r²SCAN", "program": "dft", "energy_above_hull_meV_per_atom": 73, "magnetic_order": "ferromagnetic", "kind_of_order_is_decided_in_this_method": false}, "notes_on_the_results": {"notes": ["Every transition is moved up by 2.39 eV, which makes the least direct gap 3.65 eV, as in HSE06. That is also its band gap, to within 0.02 eV.", "The transition across r²SCAN's least direct gap, at the zone-boundary point k = (0, 0.5, 0), is forbidden or nearly so: its Kane energy 2|p|²/m is under 0.01 eV. No transition at that point up to 3.0 eV higher has a mean Kane energy of 1 eV.", "Direct absorption that is under 1 per μm, but can still matter in a thick piece, begins at the least direct gap of 3.65 eV.", "Some polarisation reaches 1 per μm at 4.01 eV, but from 4.07 to 5.74 eV none does, and only at 6.17 eV do they all. The first polarisation lies along a and the last perpendicular to the ac plane, 90° apart. In between, the strongest absorption falls back to 0.01 per μm, at 4.24 eV.", "Up to 11 eV, the mean ε₂, smoothed by 0.1 eV, has peaks of 2.7 at 7.3 eV and 2.9 at 9.9 eV.", "The shift exceeds the gap that it corrects, so the strength of the absorption near the edge is uncertain. Where that absorption is strong, the index is uncertain too, even at long wavelengths. In a magnet one shift for all transitions is crude, and those within an ion's own shell, which colour many such crystals, are missing. Local fields would lower the index and the absorption most for light polarised perpendicular to its layers. In our tests on four layered semiconductors, that index less the one within the layers was 0.2 to 0.6 too high, so a large birefringence may be half the real one, and a small one many times too small or of the wrong sign. With Pu, spin–orbit coupling could lower the edge by anything from almost nothing to about 1.2 eV, and no value from this spectrum is corrected for that. If p, d or f levels of Pu form a band edge, spin–orbit coupling mixes them, which can brighten a weak or forbidden transition, though not one that parity forbids, and can shrink the spread between polarisations. r²SCAN misplaces the f levels of Pu, so the transitions from or to them are unreliable.", "A weaker band lies below the main absorption, and the onset at 1 per μm may be either's.", "The remaining notes are on the crystal's structure and ground state.", "The crystal's relaxation moved far from the starting structure.", "The crystal's structure is within 0.1 Å of space group P2/m.", "The ground state's moments on plutonium are the spins alone, without the orbital moments that spin–orbit coupling brings. The real moments on plutonium, and their order, may be quite different, or they may vanish.", "The magnetic order is undecided, since the lowest states are too close to rank with confidence.", "The gap depends on the order: in r²SCAN and on the same k-points, another state, with opposed spins and no net moment, has a gap that is 0.07 eV wider."]}, "run_times": {"this_property": ["HSE06 single point with band energies, 2 runs (12 atoms, 36 k-points, bands at 4 k-points, spin-polarised): 2.4 to 6.2 min each on 16 vCPUs.", "PBEsol+U single point, 2 runs (12 atoms, 12 k-points, spin-polarised): 20 to 24 s each on 4 vCPUs (Intel Xeon).", "PBEsol+U search for the lowest filling of the orbitals (12 atoms, 12 k-points, spin-polarised, light settings): 46 s on 4 vCPUs (Intel Xeon).", "r²SCAN single point with independent-particle optics, 2 runs (12 atoms, 180 k-points, spin-polarised): 64 s (1 k-point for the optics, 29 empty bands) and 21 min (56 empty bands, k·p interpolation between the k-points) on 16 vCPUs (Intel Xeon).", "Together these used 8.4 vCPU-hours."]}}